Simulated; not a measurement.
{"formula": "BiScMoO6", "space_group": "P-31c", "property": "elastic stiffness", "method": {"name": "r²SCAN, from the stresses under strains of about 1% with the atoms relaxed, at 0 K", "program": "dft", "known_error": "In our tests of r²SCAN on semiconductors and insulators without moments, the bulk modulus was typically 6% from the measured one (167 crystals), and the shear modulus 4%, mostly too high (57)."}, "notes": ["The constants are the independent ones, in Voigt's notation, with x along a and y in the plane of a and b.", "The first three moduli are a polycrystal's, as Hill's means of Reuss's and Voigt's bounds, and they give the sound speeds and the Debye temperature. The hydrostatic bulk modulus is a single crystal's, in the limit of zero pressure. The minimum conductivity is Cahill's estimate of what vibrations alone would carry in the same solid fully disordered, at high temperature, and isn't the crystal's.", "An elastically stable crystal can still have unstable vibrations.", "The values leave out spin–orbit coupling.", "The remaining notes are on the crystal's structure and ground state.", "With spin–orbit coupling a gap in r²SCAN is usually too narrow, so it needn't be nearer the real one than the gap without."], "structure": {"cell": {"a": 5.303, "c": 9.745}, "sites": [["Bi", "2b", 0, 0, 0], ["Sc", "2c", "1/3", "2/3", 0.25], ["Mo", "2d", "2/3", "1/3", 0.25], ["O", "12i", 0.0238, 0.3769, 0.6398]], "relaxed_in": "r²SCAN", "starting_structure": "a calculated one from the Alexandria database"}, "values": {"bulk_modulus_GPa": 139, "shear_modulus_GPa": 65.1, "young_modulus_GPa": 169, "poisson_ratio": 0.3, "elastically_stable": true, "elastic_constants_GPa": {"C11": 270, "C12": 126, "C13": 93.8, "C33": 153, "C44": 71.3, "C15": 19.0}, "density_g_per_cm3": 6.24, "hydrostatic_bulk_modulus_GPa": 132, "bulk_modulus_bounds_GPa": [132, 147], "shear_modulus_bounds_GPa": [62.0, 68.2], "universal_anisotropy_index": 0.61, "bulk_over_shear_modulus": 2.14, "young_moduli_along_x_y_z_GPa": [181, 181, 109], "linear_compressibilities_along_x_y_z_per_TPa": [1.38, 1.38, 4.84], "longitudinal_sound_speed_km_per_s": 6.02, "transverse_sound_speed_km_per_s": 3.23, "mean_sound_speed_km_per_s": 3.61, "debye_temperature_K": 455, "minimum_lattice_thermal_conductivity_W_per_m_K": 1.2}, "ground_state": {"method": "r²SCAN", "program": "dft", "energy_above_hull_meV_per_atom": 75, "magnetic_order": "none"}, "notes_on_the_results": {"notes": ["The remaining notes are on the crystal's structure and ground state.", "At its size, the gap in r²SCAN is typically 20 to 40% too narrow, by our tests, and can be under half the real one."]}, "run_times": {"this_property": ["r²SCAN relaxation in a fixed cell for the elastic constants, 5 runs (18 atoms, 75 k-points): from 6 s (1 step) to 16 s (6 steps) on 16 vCPUs (AMD EPYC), summing to 60 s."]}}